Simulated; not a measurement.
{"material": "rutile TiO₂ with 2 Al for Ti and 1 O vacancy in 16 formula units, in the lowest arrangement found, as a (110) film at +2% biaxial strain", "wanted": "its permittivity, soft modes and gap, as a capacitor's dielectric", "series": ["rutile TiO₂ with 2 Al for Ti and 1 O vacancy in 16 formula units, in the lowest arrangement found, as a (110) film under biaxial strain: the strain changes", "rutile TiO₂ with 2 Al for Ti and 1 O vacancy in 16 formula units, in the lowest arrangement found, as a (hkl) film at +2% biaxial strain: the film's plane changes", "rutile TiO₂ with n times 2 Al for Ti and 1 O vacancy, in the lowest arrangement found, as a (110) film at +2% biaxial strain: the share changes"], "method": "Plane-wave PAW DFT in VASP 6.6.1 (a patched build, r10), at 0 K and without spin, in a neutral periodic cell, Ti₁₄Al₂O₃₁. It has a cutoff of 600 eV, mostly the GW potentials, a correction for Pulay stress, and 8 k-points, moved a quarter of a step off Γ. The learned potential PET-MAD relaxed all 44 distinct arrangements of the added and missing atoms, and the film keeps the stress-free cell's. It then searched for distortions from 33 shaken starts, and PBEsol relaxed its lowest minimum. The arrangements had two searches, of which the second and longer favoured symmetric ones, and replaced the first only if PBEsol put it 3 meV per formula unit lower. Each functional relaxed the atoms and the lattice itself, and went on downhill wherever a vibration at Γ was unstable, alone or with a strain, whose stiffness was taken from the learned potential. So only distortions with this cell's period were tried. The film is a bulk cell with no surfaces, which can stretch and shear out of its plane. Its strain is counted from the stress-free cell's lattice in the same functional, with the shear that its dopants' order gives it, and is positive in tension. Force constants are by central differences: along all 138 directions in PBEsol, and along the soft and polar ones (19 in r²SCAN+rVV10 and 21 in the LDA) in the others, with PBEsol's between the rest. Optical permittivities and Born charges are by perturbation theory, which VASP doesn't have for meta-GGAs. So each permittivity that is labelled r²SCAN+rVV10 has that functional's structure and forces, but PBEsol's optical part and Born charges on that structure. For fields of 1 MV/cm, the atoms are relaxed at fixed strain under the field's forces on their zero-field Born charges, with the symmetry that the field leaves. Gaps are on a finer mesh through Γ. A hybrid's is for the r²SCAN+rVV10 structure, as PBEsol's gap there plus the hybrid's change from it on a coarse mesh. The dielectric-dependent hybrid is PBE0 with its share of exact exchange set to 1 over PBEsol's mean optical permittivity there.", "definitions": "Permittivities are relative and at fixed strain, for one domain with classical ions at 0 K, and have no part from moving walls, hopping defects or carriers. a, b and c are the conventional axes of the ideal rutile structure, as this cell deforms them. Where it shears them, values along a, b and c are along the three perpendicular directions that lie nearest to them. A mean is a third of the trace. A numerical range is for every force constant being 0.1 eV/Å² stiffer or softer, and a permittivity is given as over a value where a direction that carries a dipole is too flat to resolve. The permittivity between two fields is the change in electric displacement over the change in field, each applied to the relaxed cell. An axis's soft mode is the lowest transverse vibration that gives at least a tenth of the ions' permittivity along it, or else the one that gives most. Where several give about a tenth, a slight change in the forces can change which that is. Even with no strain, a film's plane can split equal vibrations, and so their share. A negative frequency is an imaginary one. A polar distortion is one that allows a polarisation which the ions on their ideal sites wouldn't, and may be only a dopant's off-centring. Shifts are from the nearest ideal sites, less the anions' mean shift. Their polarisation has no part from the electrons, and includes that of the atoms that move around a dopant or vacancy, which isn't ferroelectricity. Space groups hold within 0.012 Å, and coordinations are Hoppe's effective ones. A cell's framework is the bonds of the cations on Ti's sites, up to 1.3 times each one's mean length. The cell counts as its phase while it keeps most of the ideal framework's bonds, gains few others, and keeps roughly its shape, so it may be tilted, distorted, or rebuilt around a dopant.", "known_errors": ["Against measurements, where the first method is judged by marks that were set beforehand. In these checks alone, a cell with any polar distortion counts as having a 1/ε of 0, since none of the measured crystals is ferroelectric.", "1/ε of rutile, anatase, SnO₂ and GeO₂ at room temperature, in r²SCAN+rVV10, PBEsol and the LDA: 7 values are off by a mean 27%, 31% and 21%, or with signs −23%, −31% and −19% (mark 20%). That misses.", "1/ε of rutile, titanates and BaZrO₃ under 50 K, in r²SCAN+rVV10, PBEsol and the LDA: 6 values are off by a mean 32%, 49% and 31%, or with signs −27%, −49% and −2.7% (mark 20%). That misses.", "1/ε between undoped oxides or their axes, in r²SCAN+rVV10, PBEsol and the LDA: 20 changes are off by 23%, 24% and 26% of their mean size (mark 50%); the sign is right in 20, 20 and 20 of 20 (mark 80%). That passes. Scored again afterwards, with each polar cell's own permittivity: 20 changes are off by 24%, 26% and 26% of their mean size; the sign is right in 20, 19 and 20 of 20.", "1/ε with doping or alloying, in rutile, perovskites and MgO, where Al in rutile has only a sign, in r²SCAN+rVV10, PBEsol and the LDA: 7 changes are off by 132%, 122% and 136% of their mean size (mark 50%); the sign is right in 8, 5 and 7 of 10 (mark 80%). That misses. Scored again afterwards, with each polar cell's own permittivity: 7 changes are off by 62%, 72% and 63% of their mean size; the sign is right in 8, 6 and 7 of 10.", "Anatase's soft mode under strain, with no measurement on strained rutile, in r²SCAN+rVV10, PBEsol and the LDA: 3 changes are off by 113%, 121% and 62% of their mean size (mark 50%); the sign is right in 3, 3 and 3 of 3 (mark 100%). That misses.", "SrTiO₃'s permittivity between ±1 MV/cm at room temperature, from a fit that is probably extrapolated, and which of two directions in rutile a field lowers more, in r²SCAN+rVV10, PBEsol and the LDA: 1 value is off by 39%, 54% and 17%, or with signs 39%, 54% and 17% (mark 30%); the sign is right in 1, 1 and 1 of 1 (mark 100%). That misses.", "Undoped oxides' soft modes at room temperature, in r²SCAN+rVV10, PBEsol and the LDA: 11 values are off by a mean 17%, 27% and 15%, or with signs −14%, −27% and −9% (mark 15%). That misses.", "Lattice constants from rutile to RuO₂, IrO₂ and SnO₂, in r²SCAN+rVV10, PBEsol and the LDA: 6 changes are off by 10%, 17% and 16% of their mean size (mark 20%); the sign is right in 6, 6 and 6 of 6 (mark 100%). That passes.", "Undoped oxides' lattice constants at room temperature, in r²SCAN+rVV10, PBEsol and the LDA: 12 values are off by a mean 0.2%, 0.3% and 1.2%, or with signs −0.2%, −0.3% and −1.2% (mark 0.5%). That passes.", "Undoped oxides' optical permittivity, which for the first method is PBEsol's on its structure, in r²SCAN+rVV10, PBEsol and the LDA: 7 values are off by a mean 15%, 16% and 15%, or with signs 15%, 16% and 15% (mark 10%). That misses.", "Undoped oxides' gaps, mostly optical ones, in HSE06, the dielectric-dependent hybrid, r²SCAN+rVV10, PBEsol and the LDA: 18 values are off by a mean 8%, 6%, 29%, 42% and 40%, or with signs −2.6%, 3.0%, −29%, −42% and −40% (mark 10%); 11 changes are off by 38%, 20%, 38%, 48% and 43% of their mean size (mark 50%); the sign is right in 10, 11, 10, 9 and 10 of 11 (mark 80%). That passes.", "Undoped rutile TiO₂ is much too soft here. Its permittivity in r²SCAN+rVV10 is about 270 along a and 440 along c, against a measured 90 and 167 at room temperature, and 115 and 251 at 4 K (Samara and Peercy). So it probably turns polar too readily with strain or dopants. In PBEsol even the stress-free crystal distorts, by its vibration at (½, ½, ¼), which the real one doesn't.", "A ferroelectric cell's permittivity is that of one frozen domain. So a dopant or strain that makes it more polar can lower it here, and yet raise it at room temperature, by bringing the Curie point nearer. No such permittivity has a check against measurements.", "A finer k-mesh moved a soft mode's force constant by up to 0.1 eV/Å² in rutile, anatase and SrTiO₃, which is about 3% of a permittivity of 100, and 30% of one of 1,000. Equivalent axes can differ by as much. Four cases were repeated whole on finer meshes, which moved their gaps by under 1%.", "In the first 63 repeats in Quantum ESPRESSO, with other potentials, PBEsol's 1/ε differed by a median 3%. Soft crystals differed more: KTaO₃'s permittivity was about 330 here and 2,500 there, and BaO's 109 and 75.", "A doped cell is one arrangement, and not an average over them. So the arrangement, and the cell's shape, can decide the sign of a change, and of a trend with the share.", "The learned potential slightly favours polar forms. Of the first 135 cells that were searched again from another seed, two ended lower, by 1 and 4 meV per formula unit. "], "doubts": ["Some of these results are doubtful; see the notes after them."], "principal_static_permittivities": {"r²SCAN+rVV10": [200, 302]}, "normal to the film": {"static_permittivity's_numerical_range": {"r²SCAN+rVV10": [50.7, 52.9]}, "permittivity_between_fields_of_±1_MV_per_cm": {"r²SCAN+rVV10": 51.6}, "polarisation_gained_in_each_field_uC_per_cm2": {"r²SCAN+rVV10": [4.46, 4.5]}, "energy_stored_in_each_field_J_per_cm3": {"r²SCAN+rVV10": [2.21, 2.24]}}, "its_share_of_the_ions'_permittivity": {"r²SCAN+rVV10": [0.67, 0.67, 0.56]}, "gap_eV": {"r²SCAN+rVV10": 2.32, "HSE06": 3.51, "dielectric-dependent hybrid": 3.33}, "dielectric-dependent_hybrid's_share_of_exact_exchange": 0.152, "space_group": {"r²SCAN+rVV10": "Cm, with a polar distortion", "PBEsol": "Cm, with a polar distortion", "LDA": "Cm, with a polar distortion"}, "a_b_c_A": {"r²SCAN+rVV10": [4.589, 4.589, 3.0]}, "angles_deg": {"r²SCAN+rVV10": [90.0, 90.0, 90.7]}, "volume_per_formula_unit_A3": {"r²SCAN+rVV10": 31.58}, "as_a_film": {"energy_over_the_stress-free_cell_meV_per_formula_unit": {"r²SCAN+rVV10": 36.6}}, "what_explains_them_in_r²SCAN+rVV10": {"by_element": {"Al": {"shortest_bond_A": 1.878, "coordination": 5.9, "largest_shift_A": 0.08}, "Ti": {"shortest_bond_A": 1.764, "coordination": 5.4, "largest_shift_A": 0.38}, "O": {"largest_shift_A": 0.18}}, "framework's_bonds": {"ideal": 93, "lost": 0, "new": 0}, "cations_on_the_sites_beside_each_anion_vacancy": ["Ti Ti Ti"], "valence_edge": {"elements'_shares": {"O": 0.98}}, "conduction_edge": {"elements'_shares": {"Ti": 0.95}}}, "changes": {"from": "rutile TiO₂ with 2 Al for Ti and 1 O vacancy in 16 formula units, in the lowest arrangement found, as a (110) film at 0% biaxial strain", "1000 over the static permittivity normal to the film": {"r²SCAN+rVV10": 11.5, "methods_agree_on_the_sign": "yes"}, "the permittivity between fields of ±1 MV/cm normal to the film": {"r²SCAN+rVV10": -50.4, "methods_agree_on_the_sign": "yes"}, "the gap, in eV": {"r²SCAN+rVV10": 0.01, "HSE06": 0.0, "dielectric-dependent hybrid": 0.03, "methods_agree_on_the_sign": "no"}}, "r²SCAN+rVV10_structure": {"cell_A": [[4.563, 4.563, 5.997], [4.563, 4.563, -6.001], [-4.615, 4.615, -5.999]], "fractional_positions": {"Al": "0.1224 0.3668 0.0000; 0.3639 0.1252 0.0000", "Ti": "0.0064 0.0086 0.0000; 0.1202 0.8773 0.4894; 0.0145 0.4815 0.5093; 0.3694 0.6275 0.4893; 0.2589 0.2371 0.4975; 0.6309 0.3666 0.5106; 0.5052 0.9908 0.4907; 0.8802 0.1167 0.5107; 0.2713 0.7566 0.0000; 0.6271 0.9181 0.0000; 0.4734 0.4756 0.0000; 0.9142 0.6303 0.0000; 0.7542 0.2733 0.0000; 0.7613 0.7347 0.5025", "O": "0.0944 0.0961 0.5000; 0.2201 0.2756 0.7000; 0.4704 0.0238 0.7034; 0.0203 0.4749 0.2982; 0.1134 0.5898 0.0000; 0.2736 0.2218 0.3024; 0.1476 0.1510 0.0000; 0.3358 0.3392 0.0000; 0.5866 0.1171 0.0000; 0.0250 0.9683 0.8067; 0.2893 0.7227 0.8087; 0.1510 0.6515 0.5012; 0.3416 0.8491 0.4941; 0.5291 0.4828 0.8086; 0.2183 0.7750 0.1933; 0.4001 0.4021 0.4998; 0.5944 0.5961 0.5000; 0.7727 0.2208 0.8067; 0.4806 0.5314 0.1913; 0.6497 0.1527 0.4988; 0.8476 0.3432 0.5059; 0.7206 0.2914 0.1914; 0.9660 0.0275 0.1933; 0.7221 0.7731 0.7018; 0.9712 0.5243 0.6976; 0.5200 0.9756 0.3000; 0.4010 0.9126 0.0000; 0.7670 0.7272 0.2966; 0.8340 0.8375 0.0000; 0.9098 0.4046 0.0000; 0.9004 0.9018 0.5002"}}, "notes_on_the_results": {"doubts": ["The dopants have one of several orientations to the film, the same at every strain. In the stress-free cell, PBEsol's permittivity is 160 normal to this plane, and 71.0 to 160 over the planes that are equivalent without dopants or distortions.", "In r²SCAN+rVV10, PBEsol and the LDA the cell is polar, so its permittivity may be a frozen ferroelectric's, and far from that at room temperature."]}, "run_times": ["a search with the learned potential PET-MAD, 2 runs (47 atoms): 104 to 302 s each on 16 vCPUs (AMD EPYC, Intel Xeon).", "a search with the learned potential PET-MAD (47 atoms): 489 s on 32 vCPUs (AMD EPYC).", "PBEsol relaxation in VASP, 7 runs (47 atoms): 288 to 1,197 s each on 32 vCPUs (AMD EPYC, Intel Xeon).", "PBEsol forces on displaced atoms in VASP, 26 runs (47 atoms): 895 to 3,090 s each on 32 vCPUs (AMD EPYC, Intel Xeon).", "r²SCAN+rVV10 relaxation in VASP, 4 runs (47 atoms): 1,476 to 1,954 s each on 32 vCPUs (AMD EPYC).", "PBEsol permittivity and Born charges by perturbation theory in VASP, 3 runs (47 atoms): 2,152 to 4,740 s each on 32 vCPUs (AMD EPYC, Intel Xeon).", "r²SCAN+rVV10 forces on displaced atoms in VASP, 13 runs (47 atoms): 873 to 1,734 s each on 32 vCPUs (AMD EPYC, Intel Xeon).", "r²SCAN+rVV10 relaxation under constant forces in VASP, 3 runs (47 atoms): 836 to 2,462 s each on 32 vCPUs (AMD EPYC, Intel Xeon).", "r²SCAN+rVV10 levels on a fine mesh in VASP (47 atoms): 1,346 s on 32 vCPUs (Intel Xeon).", "PBEsol relaxation under constant forces in VASP, 2 runs (47 atoms): 350 to 747 s each on 32 vCPUs (AMD EPYC, Intel Xeon).", "PBEsol levels on a fine mesh in VASP, 3 runs (47 atoms): 510 to 868 s each on 32 vCPUs (AMD EPYC).", "LDA relaxation in VASP, 2 runs (47 atoms): 553 to 993 s each on 32 vCPUs (AMD EPYC).", "LDA forces on displaced atoms in VASP, 7 runs (47 atoms): 435 to 1,487 s each on 32 vCPUs (AMD EPYC, Intel Xeon).", "LDA permittivity and Born charges by perturbation theory in VASP (47 atoms): 2,115 s on 32 vCPUs (AMD EPYC).", "LDA relaxation under constant forces in VASP, 2 runs (47 atoms): 266 to 426 s each on 32 vCPUs (AMD EPYC, Intel Xeon).", "LDA levels on a fine mesh in VASP (47 atoms): 434 s on 32 vCPUs (Intel Xeon).", "HSE06 single point in VASP, 2 runs (47 atoms): 1,633 to 2,006 s each on 32 vCPUs (AMD EPYC).", "dielectric-dependent hybrid single point in VASP (47 atoms): 1,998 s on 32 vCPUs (AMD EPYC)."]}